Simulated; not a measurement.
{"formula": "Pt3Zn8", "space_group": "C2/m", "property": "electric field gradients and quadrupole couplings", "method": {"name": "r²SCAN", "program": "dft", "known_error": "These runs use's own PAW data, which differ from the ground state's."}, "notes": ["The gradients are for atoms at rest. Vzz is the tensor's principal value of largest size. A coupling is the size of eQVzz/h, for the isotope's tabulated quadrupole moment Q (Stone, IAEA, INDC(NDS)-0833, 2021). A site's number counts its element's sites in the structure's order.", "Spin–orbit coupling is left out, which can move the gradients at and beside Pt. In our tests it moved some heavy elements' by next to nothing, and Bi's in Bi₂Se₃ by over half."], "caution": "Some of these results are doubtful; see the notes after them.", "values": {"sites": {"Pt1": {"Vzz_1e21_V_per_m2": -15.7, "asymmetry": 0.17, "Vzz_axis": "at 89° to its shortest bond (to Zn)"}, "Pt2": {"Vzz_1e21_V_per_m2": -12.0, "asymmetry": 0.32, "Vzz_axis": "at 86° to its shortest bond (to Zn)"}, "Zn1": {"Vzz_1e21_V_per_m2": -3.35, "asymmetry": 0.72, "isotope": "67Zn", "quadrupole_coupling_size_MHz": 9.89, "highest_NQR_line_MHz": 2.74}, "Zn2": {"Vzz_1e21_V_per_m2": -3.2, "asymmetry": 0.25, "isotope": "67Zn", "quadrupole_coupling_size_MHz": 9.45, "highest_NQR_line_MHz": 2.8}, "Zn3": {"Vzz_1e21_V_per_m2": 2.39, "asymmetry": 0.71, "isotope": "67Zn", "quadrupole_coupling_size_MHz": 7.05, "highest_NQR_line_MHz": 1.96}, "Zn4": {"Vzz_1e21_V_per_m2": 6.26, "asymmetry": 0.03, "isotope": "67Zn", "quadrupole_coupling_size_MHz": 18.5, "highest_NQR_line_MHz": 5.54}}}, "structure": {"cell": {"a": 8.779, "b": 3.748, "c": 9.576, "beta": 102.42}, "sites": [["Pt", "2a", 0, 0, 0], ["Pt", "4i", 0.1045, 0, 0.6448], ["Zn", "4i", 0.1762, 0, 0.2736], ["Zn", "4i", 0.2738, 0, 0.9101], ["Zn", "4i", 0.3708, 0, 0.545], ["Zn", "4i", 0.4535, 0, 0.1801]], "relaxed_in": "r²SCAN", "starting_structure": "a calculated one from the Alexandria database"}, "ground_state": {"method": "r²SCAN", "program": "dft", "energy_above_hull_meV_per_atom": 3, "magnetic_order": "none"}, "notes_on_the_results": {"notes": ["By Löwdin's projections in the DFT code, Pt1's d orbitals hold 9.37 electrons, and dxy + dx²−y² − (dxz + dyz)/2 − dz² is +0.01, with z along the axis of Vzz; Pt2's d orbitals hold 9.37 electrons, and dxy + dx²−y² − (dxz + dyz)/2 − dz² is +0.02, with z along the axis of Vzz. These counts move charge from anions to cations, so they compare only between sites with like neighbours, and to about 0.03 electron. A positive imbalance makes Vzz more positive, but uneven p orbitals, which aren't counted, often outweigh it.", "The gradient at Pt1 and Pt2 is what is left of large parts that cancel.", "At Zn1, Zn2, Zn3 and Zn4, a coarser mesh of k-points may change the gradient by up to a quarter, or by 0.04 × 10²¹ V/m² where it is small.", "We haven't compared a gradient at Pt1 and Pt2 with measurement, so the known error doesn't cover it."]}, "run_times": {"this_property": ["r²SCAN single point with electric field gradients (11 atoms, 1,296 k-points): 89 s on 4 vCPUs (Intel Xeon).", "r²SCAN single point with electric field gradients on a coarser k-mesh as a check (11 atoms, 588 k-points): 76 s on 4 vCPUs (Intel Xeon).", "r²SCAN single point (11 atoms, 588 k-points): 20 s on 16 vCPUs (AMD EPYC).", "Together these used 16 vCPU-minutes."]}}